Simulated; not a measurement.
{"formula": "SiH", "space_group": "P-3m1", "property": "lattice thermal conductivity", "of": {"temperature_K": 600}, "method": {"name": "the phonons' Boltzmann equation with three-phonon, four-phonon and isotope scattering, and wave-like tunnelling between branches, on forces from r²SCAN+rVV10", "program": "The DFT code, phono3py 4.13 and FourPhonon 1.3, with our own scripts for the force constants", "known_error": "In our tests near 300 K, some in PBEsol, crystals that were too anharmonic for this method or had imaginary modes came out at 0.3 to 4 times the measured value."}, "notes": ["Wavevectors q are in the reciprocal axes of the conventional cell.", "The remaining notes are on the crystal's structure and ground state.", "The gap in r²SCAN+rVV10 is typically 20 to 30% too narrow, by our tests."], "caution": "Some of these results are doubtful; see the notes after them.", "structure": {"cell": {"a": 3.869, "c": 4.992}, "sites": [["Si", "2d", "1/3", "2/3", 0.0717], ["H", "2d", "1/3", "2/3", 0.3706]], "relaxed_in": "r²SCAN+rVV10", "starting_structure": "a measured one from the Crystallography Open Database"}, "values": {"conductivity_W_per_m_K": null}, "ground_state": {"method": "r²SCAN+rVV10", "program": "dft", "energy_above_hull_meV_per_atom": 49, "magnetic_order": "none"}, "notes_on_the_results": {"notes": ["The conductivity isn't settled, since the calculation gives its phonons a mean width of 14.2% of their frequencies, which is too wide for the method, whose limit is 8%. That width may be the method's error, since the crystal has stiff bonds, with phonons up to 2204 cm⁻¹, and where such bonds swing, as in a molecular ion, this method can overstate four-phonon scattering. Without four-phonon scattering, whose calculated rates are unsure once they are so high, the mean width would be 1.4%. The fitted force constants give no imaginary phonon.", "The solution itself came to 5.71 W/(m K), as a mean over directions. That and the figures below may be far off, and count as no values. In our tests, crystals that were too anharmonic mostly came out at 0.4 to 0.9 times their measured conductivities, but CuI at 4 times. The force constants were fitted to the forces in 108 randomly displaced supercells, with Born charges found by perturbation theory with r²SCAN.", "By direction, the solution came to 7.11 W/(m K) in the plane of a and b, and 2.91 along c. The lowest isn't settled, since much of it is tunnelling between modes, which this method overestimates across weakly bound layers or chains.", "The heat capacity is 1.98 MJ/(m³ K). In displacements as large as classical thermal motion's, the cubic forces are 26% of the harmonic ones. The strongest bonds set that figure, which says little of a loosely held atom. Over all the modes, most of which carry little heat, the phonons' widths are on average 14.2% of their frequencies, and would be 1.4% without four-phonon scattering. Four-phonon collisions make 36% of the scattering of those that carry the heat.", "Half of the heat is carried by phonons below 60 cm⁻¹, and nine tenths below 179, in a spectrum that reaches 2204 and whose widest gap runs from 773 to 2165. Half is carried by free paths of over 35 nm, in modes that hold 0.42% of the heat capacity. Half is carried by phonons that are faster than 4.7 km/s, and half by those that live longer than 6.9 ps. These medians follow whichever modes still carry the heat, so more scattering can raise them.", "By frequency, in steps of 50 cm⁻¹ from zero, the shares of the heat are 21, 46, 18, 7, 0, 0, 0 and 4%, with 4% above 400. By branch, counted from the lowest at each wavevector, the first 6 carry 5, 49, 38, 5, 3 and 0%, and the other 6 together 1%.", "These are the 8 modes with the largest shares of the heat on this mesh of 3,757 wavevectors, each with its number of equivalent wavevectors, its frequency, speed and lifetime, and their joint share: branch 3 at q = (1/17, 0, 0), ×6, 53 cm⁻¹, 8.8 km/s, 41 ps, 13.2%; branch 2 at q = (1/17, 0, 0), ×6, 32 cm⁻¹, 5.2 km/s, 92 ps, 10.2%; branch 3 at q = (1/17, 0, 1/13), ×6, 54 cm⁻¹, 8.5 km/s, 16 ps, 3.8%; branch 3 at q = (0, 1/17, 1/13), ×6, 55 cm⁻¹, 8.5 km/s, 14 ps, 3.6%; branch 2 at q = (0, 1/17, 1/13), ×6, 33 cm⁻¹, 4.9 km/s, 31 ps, 2.5%; branch 2 at q = (1/17, 0, 1/13), ×6, 35 cm⁻¹, 5.0 km/s, 26 ps, 2.2%; branch 2 at q = (1/17, 1/17, 0), ×6, 54 cm⁻¹, 5.0 km/s, 26 ps, 1.9%; branch 2 at q = (1/17, 1/17, 1/13), ×12, 56 cm⁻¹, 4.9 km/s, 14 ps, 1.9%. The modes nearest Γ also stand for the longer waves that the mesh misses, so their shares, and those of the lowest frequencies, depend on the mesh. The four-phonon rates are sampled at random, so the lifetime and share of a mode that is scattered mostly that way can be far off.", "It would be 86% higher without four-phonon scattering, the same with one isotope of each element, and 3% lower by relaxation times, which treat every collision as resisting the flow. The rise without four-phonon scattering is more than those collisions' share suggests, partly since it rests on modes with little other scattering, which are sampled coarsely. Tunnelling between modes gives 16% of it, or 0.94 W/(m K), which is left out of the shares of the heat above. Our own correction for the longest sound waves, which phono3py's mesh samples poorly, gives 13% of the conductivity. In grains of 100 nm, whose walls scatter every phonon, it is 3.91 W/(m K), or 68% as much. That includes 0.94 W/(m K) of tunnelling, which was calculated again with the walls' scattering added to the modes' widths. Of the heat in those grains, tunnelling aside, half is carried below 103 cm⁻¹ and nine tenths below 381, and the lowest three branches carry 86%. Tunnelling isn't calculated again for the mean values without four-phonon scattering and with one isotope of each element, but is held at 0.94 W/(m K).", "By the fitted force constants, the lowest optical mode at Γ is 394 cm⁻¹, moving the atoms mostly along c, with 97% of its kinetic energy on Si; and the lowest mode of the waves that double the cell, at A, is 51 cm⁻¹, moving the atoms mostly perpendicular to c, with 98% of its kinetic energy on Si. A mode can be low because its atoms are heavy, so these shares needn't show which atom is held most loosely.", "At 600 K its phonons are strongly damped. Heat then also shifts their frequencies, which is left out, and can change the value by a third or more. The widths and the four-phonon share may be too high, and the conductivity too low, since the crystal has stiff bonds, with phonons up to 2204 cm⁻¹, and where such bonds swing, as in a molecular ion, this method can overstate four-phonon scattering. Hydrogen's zero-point motion is large, and its effect on the force constants is left out. In our test, r²SCAN gave LiH 1.5 times its measured conductivity, and NaH 3 times a pressed pellet's.", "A separate calculation of its harmonic spectrum, by frozen waves, found no imaginary mode at its own wavevectors.", "The remaining notes are on the crystal's structure and ground state.", "Its volume ends 6% smaller and its cell's c ends 8% shorter than in the measured structure from which it began. The calculation leaves out thermal and zero-point expansion."]}, "run_times": {"this_property": ["Drawing of randomly displaced supercells: 1 s on 4 vCPUs (AMD EPYC).", "r²SCAN+rVV10 single point, 42 runs: from 3 s (28 atoms, 20 k-points) to 8 s (32 atoms, 12 k-points) on 16 vCPUs, summing to 3.7 min.", "r²SCAN+rVV10 single point, 70 runs: from 6 s (16 atoms, 3×3×3 k-mesh) to 10 s (28 atoms, 12 k-points) on 4 vCPUs (AMD EPYC), summing to 9.6 min.", "r²SCAN DFPT permittivity and Born charges with their ground state (4 atoms, 288 k-points, 972-point k-mesh for the density and further k-points of its own for the field's response): 18 s on 4 vCPUs (AMD EPYC).", "phono3py and FourPhonon, phonon Boltzmann transport with three-phonon scattering and randomly sampled four-phonon processes, after a fit of force constants to given forces (4 atoms, 3,757 three-phonon q-points): 3.1 min on 16 vCPUs (AMD EPYC).", "Together these used 2.5 vCPU-hours."]}}